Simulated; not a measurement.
{"material": "HfSi on GaAs(001)", "family": "semiconductors under one contact", "design": {"semiconductor": "GaAs", "face": "(001)", "contact": "HfSi"}, "name": "HfSi on GaAs(001)", "semiconductor": "GaAs", "semiconductor_face": "(001)", "contact": "HfSi", "contact_structure": "FeB type", "contact_space_group": "Pnma", "spin": "none, so any magnetic order is left out", "terminating_element": null, "segregated_element": null, "method": "Periodic cells of alternating semiconductor and contact, each with two interfaces and its own orientation of the contact, which takes the strain. The learned potential PET-MAD chose each cell's endings and arrangement. Our DFT code then relaxed all but the semiconductor's middle in r²SCAN (PAW, 480 eV). A barrier joins r²SCAN's Fermi level to the bulk's HSE06 band edges through the electrostatic potential in that middle, with spin–orbit coupling in the valence edge. It and the interface energy are means of the cell's two interfaces. The interface energy is against the bulk semiconductor and the strained contact, whose strain energy is the learned potential's, at the chemical potentials given, which are in the middle of any range that is left free, and against the pure element for any added atoms. That with no reservoir has each cell at the potentials that favour it least, of those that the two crystals allow. A relaxation has settled once its forces are under 0.12 eV/Å and the next step promises under 0.03 eV, or once they are under 0.35 eV/Å and two steps have gained under 0.03 eV.", "check_against_measurements": {"summary": "The calculated electron barriers were compared with 84 published values, for cleanly laid metals and a few silicides on 16 semiconductors, and their difference between two semiconductors under one contact was 0.42 eV off (root mean square), or 0.38 eV without two partly finished cases. Diamond, SiC, GaN and ZnO were then set aside, as their barriers had been 0.6 to 1.2 eV off in separate checks of changing the contact, and on the other eleven it was 0.30 eV off, against 0.58 eV for predicting none, with barriers that were 0.16 eV too low on average, and nearly 0.4 eV on ZnS, ZnTe and CdTe. The difference between two contacts on one III–V crystal was worse than predicting none, and so was that between two nitrides or other such compounds on Si or Ge. On Ge, counting a later comparison, six of the seven contacts that were calculated under 0.35 eV measure 0.49 to 0.60. The ordered alloys, InAs, GaSb, AlSb, AlP, BP, BAs, BeTe, CdSe, the polar faces of CdS, compound contacts on any of these but Si and Ge, hole barriers, interface energies and the effect of changing the face are unchecked.", "properties": {"electron barrier": {"bar": "missed, with an error in a change of 0.42 eV, against a bar of 0.40 and 1.50 for predicting no change, once two partly finished cases are counted", "least_change_taken_as_resolved": "0.45 eV"}}, "failed": {"a barrier's change between two contacts on one III–V crystal": "an error in a change of 0.22 eV, against a bar of 0.40 and 0.17 for predicting no change", "a barrier's change between two nitrides or other such compounds on Si or Ge": "an error in a change of 0.36 eV, against a bar of 0.40 and 0.26 for predicting no change"}}, "notes": ["with one cell, the barrier is that of the arrangement found, and another search could give a different one", "arsenic's chemical potential is against its layers as r²SCAN relaxed them, which lie much further apart than in grey arsenic", "every interface is clean and at 0 K; the search lets the outer 3 to 4 Å of each crystal mix, which for a reactive metal can take up most or all of the contact, as that may be only 11 Å thick", "the search is short and can miss the lowest arrangement, and the barriers have no image lowering or band bending", "the k-mesh is shifted to leave out the zone's centre, so states at a band's very edge aren't sampled; a negative barrier means that the Fermi level lies in the band, and its size is rough", "VASP supplied the band edges' small steps from the k-mesh to the true extrema, and the spin–orbit shift"], "caution": "Some of these results are doubtful; see the notes after them.", "electron_barrier_eV": 0.57, "hole_barrier_eV": 0.66, "hse06_band_gap_eV": 1.23, "interface_energy_J_per_m2": 0.96, "interface_energy_with_no_reservoir_J_per_m2": 2.01, "values_are": "means over the cells", "cells_without_a_result": 0, "barrier_standard_error_eV": 0.17, "barrier_standard_error_is": "from the difference between a cell's two interfaces", "chemical_potentials_against_the_elements_eV": {"Ga": -0.45, "As": -0.45, "Hf": -0.86, "Si": -0.86}, "cells": [{"contact_face": "(100)", "contact_strains_percent": [2.9, -4.9], "area_angstrom2": 96.5, "formula": "As55Ga48Hf51Si40", "electron_barrier_eV": 0.57, "hole_barrier_eV": 0.66, "interface_energy_J_per_m2": 0.96, "rough_electron_barriers_at_the_semiconductors_upper_and_lower_faces_from_the_field_in_its_middle_eV": [0.74, 0.4], "k_mesh": [4, 4, 1], "largest_force_eV_per_angstrom": 0.088, "relaxation_settled": true, "thickest_mixed_layer_angstrom": 0.7, "contact_atoms": 91, "contact_atoms_over_3.6_angstrom_from_the_semiconductors": 70, "structure_from_the_learned_potential": {"lattice_angstrom": [[4.01, 8.019, 0.0], [-8.019, 8.019, 0.0], [-0.867, 2.186, 40.816]], "species": ["Si", "Si", "Si", "Si", "Si", "Si", "Si", "Si", "Si", "Si", "Hf", "Hf", "Hf", "Hf", "Hf", "Hf", "Hf", "Hf", "Hf", "Hf", "As", "As", "As", "As", "As", "Hf", "As", "As", "Ga", "Ga", "Ga", "Ga", "Ga", "Ga", "As", "As", "As", "As", "As", "As", "Ga", "Ga", "Ga", "Ga", "Ga", "Ga", "As", "As", "As", "As", "As", "As", "Ga", "Ga", "Ga", "Ga", "Ga", "Ga", "As", "As", "As", "As", "As", "As", "Ga", "Ga", "Ga", "Ga", "Ga", "Ga", "As", "As", "As", "As", "As", "As", "Ga", "Ga", "Ga", "Ga", "Ga", "Ga", "As", "As", "As", "As", "As", "As", "Ga", "Ga", "Ga", "Ga", "Ga", "Ga", "As", "As", "As", "As", "As", "As", "Ga", "Ga", "Ga", "Ga", "Ga", "Ga", "As", "As", "As", "As", "As", "As", "Ga", "Ga", "Ga", "Ga", "Ga", "Ga", "As", "As", "As", "As", "As", "As", "Hf", "Hf", "Hf", "Hf", "Hf", "Hf", "Hf", "Hf", "Hf", "Hf", "Si", "Si", "Si", "Si", "Si", "Si", "Si", "Si", "Si", "Si", "Hf", "Hf", "Hf", "Hf", "Hf", "Hf", "Hf", "Hf", "Hf", "Hf", "Si", "Si", "Si", "Si", "Si", "Si", "Si", "Si", "Si", "Si", "Hf", "Hf", "Hf", "Hf", "Hf", "Hf", "Hf", "Hf", "Hf", "Hf", "Si", "Si", "Si", "Si", "Si", "Si", "Si", "Si", "Si", "Si", "Hf", "Hf", "Hf", "Hf", "Hf", "Hf", "Hf", "Hf", "Hf", "Hf"], "cartesian_positions_angstrom": [[2.668, 8.244, -15.561], [-0.536, 6.663, -15.545], [-6.146, 9.875, -15.534], [-3.755, 4.98, -15.521], [-2.961, 11.394, -15.443], [-2.817, 7.12, -14.946], [-0.408, 2.327, -14.952], [-1.991, 13.513, -14.936], [-5.223, 12.001, -14.948], [0.436, 8.767, -14.869], [-7.114, 7.82, -14.187], [-1.523, 4.649, -14.098], [1.683, 6.285, -14.064], [-4.05, 9.4, -13.923], [-0.755, 11.023, -13.915], [1.143, 3.189, -13.016], [-3.624, 12.737, -12.986], [-1.172, 7.812, -12.974], [-4.355, 6.235, -12.963], [2.163, 9.498, -12.874], [-3.088, 4.068, -12.044], [3.354, 7.044, -12.008], [0.105, 5.588, -11.929], [-4.689, 10.742, -11.566], [-3.358, 8.253, -11.391], [-6.192, 8.202, -11.376], [-0.08, 9.45, -11.277], [-0.042, 2.182, -10.914], [-1.792, 13.057, -10.892], [-2.025, 6.003, -10.405], [1.869, 6.11, -10.134], [1.863, 9.978, -9.69], [-1.938, 9.659, -9.675], [-6.048, 10.238, -9.439], [-2.012, 11.911, -8.692], [-5.972, 7.894, -8.645], [-2.074, 4.132, -8.624], [1.953, 7.928, -8.451], [-1.925, 7.677, -8.374], [1.998, 4.315, -8.405], [-0.036, 12.053, -7.166], [-7.968, 8.012, -7.156], [-4.008, 7.964, -7.116], [-3.952, 12.078, -7.106], [-0.103, 4.062, -7.095], [0.017, 7.981, -6.958], [-0.001, 2.008, -5.728], [-0.005, 5.985, -5.602], [-0.001, 10.059, -5.689], [-4.04, 5.99, -5.676], [-4.004, 10.018, -5.729], [-3.974, 14.06, -5.681], [-6.015, 6.015, -4.253], [-6.015, 10.024, -4.253], [2.005, 6.015, -4.253], [-2.005, 2.005, -4.253], [-2.005, 6.015, -4.253], [-2.005, 10.024, -4.253], [-6.015, 8.019, -2.835], [2.005, 4.01, -2.835], [2.005, 8.019, -2.835], [-2.005, 4.01, -2.835], [-2.005, 8.019, -2.835], [-2.005, 12.029, -2.835], [-4.01, 4.01, -1.418], [-4.01, 8.019, -1.418], [-4.01, 12.029, -1.418], [0.0, 0.0, -1.418], [0.0, 4.01, -1.418], [0.0, 8.019, -1.418], [-4.01, 6.015, 0.0], [-4.01, 10.024, 0.0], [-4.01, 14.034, 0.0], [0.0, 2.005, 0.0], [0.0, 6.015, 0.0], [0.0, 10.024, 0.0], [-2.005, 2.005, 1.418], [-2.005, 6.015, 1.418], [-2.005, 10.024, 1.418], [-6.015, 6.015, 1.418], [-6.015, 10.024, 1.418], [2.005, 6.015, 1.418], [-2.005, 4.01, 2.835], [-2.005, 8.019, 2.835], [-2.005, 12.029, 2.835], [-6.015, 8.019, 2.835], [2.005, 4.01, 2.835], [2.005, 8.019, 2.835], [0.0, 0.0, 4.253], [0.0, 4.01, 4.253], [0.0, 8.019, 4.253], [-4.01, 4.01, 4.253], [-4.01, 8.019, 4.253], [-4.01, 12.029, 4.253], [0.0, 2.005, 5.66], [0.054, 6.01, 5.711], [0.013, 10.017, 5.633], [-4.012, 6.014, 5.71], [-4.028, 10.031, 5.632], [-4.067, 14.038, 5.711], [-2.009, 10.026, 6.983], [1.991, 9.89, 7.063], [-6.002, 10.167, 7.067], [-6.068, 6.066, 7.094], [-1.956, 5.969, 7.095], [2.003, 6.017, 7.275], [-6.112, 8.174, 8.43], [-1.913, 3.858, 8.428], [-2.069, 11.99, 8.431], [-1.953, 8.06, 8.432], [1.915, 8.046, 8.723], [-5.93, 12.011, 8.73], [0.017, 11.944, 9.642], [-4.037, 8.112, 9.651], [-0.0, 0.686, 9.916], [-0.012, 3.339, 9.925], [-0.238, 8.047, 10.216], [-3.778, 12.018, 10.224], [-4.026, 6.015, 10.786], [-3.726, 9.36, 11.777], [-0.321, 10.7, 11.778], [-6.94, 7.61, 11.928], [-1.11, 4.428, 11.928], [1.995, 6.02, 11.959], [-1.67, 13.257, 12.656], [-2.389, 6.806, 12.662], [-0.01, 2.013, 12.692], [0.812, 8.341, 12.728], [-4.846, 11.729, 12.728], [-2.014, 10.016, 13.745], [-2.792, 3.555, 13.806], [-5.241, 8.454, 13.811], [0.422, 5.196, 13.926], [-4.437, 14.826, 13.932], [-4.081, 6.121, 14.608], [2.363, 9.315, 14.649], [-6.476, 10.916, 14.66], [-0.87, 7.723, 14.651], [-3.266, 12.535, 14.672], [-1.007, 12.019, 15.266], [-4.209, 10.429, 15.293], [-1.833, 5.612, 15.3], [-7.423, 8.832, 15.341], [1.377, 7.239, 15.365], [-6.251, 6.486, 16.235], [-0.65, 3.276, 16.249], [-3.056, 8.093, 16.212], [-5.454, 12.892, 16.263], [0.153, 9.7, 16.22], [-2.649, 11.308, 17.294], [2.964, 8.103, 17.329], [-3.469, 4.888, 17.289], [-5.851, 9.708, 17.311], [-0.267, 6.488, 17.318], [-3.807, 13.624, 18.238], [-2.214, 2.391, 18.232], [-4.608, 7.205, 18.225], [0.995, 3.996, 18.244], [-1.408, 8.809, 18.22], [-0.464, 10.928, 18.825], [-6.867, 7.721, 18.833], [-1.274, 4.51, 18.83], [-3.663, 9.325, 18.826], [1.943, 6.116, 18.832], [-1.617, 13.246, 19.763], [-0.016, 2.022, 19.767], [-2.425, 6.832, 19.764], [-4.822, 11.643, 19.764], [0.781, 8.437, 19.766], [-2.021, 10.04, 20.823], [-4.426, 14.849, 20.827], [-2.83, 3.624, 20.826], [-5.221, 8.438, 20.827], [0.38, 5.229, 20.826], [-3.267, 12.532, 21.76], [2.347, 9.329, 21.759], [-4.078, 6.117, 21.763], [-6.467, 10.934, 21.762], [-0.869, 7.726, 21.761], [-1.012, 12.015, 22.366], [-7.412, 8.807, 22.342], [-1.814, 5.602, 22.354], [-4.204, 10.417, 22.368], [1.399, 7.209, 22.349], [-6.276, 6.476, 23.301], [-0.638, 3.289, 23.279], [-3.061, 8.09, 23.291], [-5.446, 12.917, 23.291], [0.152, 9.711, 23.28], [-2.65, 11.311, 24.396], [2.974, 8.1, 24.334], [-3.469, 4.888, 24.359], [-5.86, 9.693, 24.345], [-0.256, 6.514, 24.342]]}, "structure_relaxed_in_r2scan": {"lattice_angstrom": [[4.01, 8.019, 0.0], [-8.019, 8.019, 0.0], [-0.855, 2.187, 40.757]], "species": ["Si", "Si", "Si", "Si", "Si", "Si", "Si", "Si", "Si", "Si", "Hf", "Hf", "Hf", "Hf", "Hf", "Hf", "Hf", "Hf", "Hf", "Hf", "As", "As", "As", "As", "As", "Hf", "As", "As", "Ga", "Ga", "Ga", "Ga", "Ga", "Ga", "As", "As", "As", "As", "As", "As", "Ga", "Ga", "Ga", "Ga", "Ga", "Ga", "As", "As", "As", "As", "As", "As", "Ga", "Ga", "Ga", "Ga", "Ga", "Ga", "As", "As", "As", "As", "As", "As", "Ga", "Ga", "Ga", "Ga", "Ga", "Ga", "As", "As", "As", "As", "As", "As", "Ga", "Ga", "Ga", "Ga", "Ga", "Ga", "As", "As", "As", "As", "As", "As", "Ga", "Ga", "Ga", "Ga", "Ga", "Ga", "As", "As", "As", "As", "As", "As", "Ga", "Ga", "Ga", "Ga", "Ga", "Ga", "As", "As", "As", "As", "As", "As", "Ga", "Ga", "Ga", "Ga", "Ga", "Ga", "As", "As", "As", "As", "As", "As", "Hf", "Hf", "Hf", "Hf", "Hf", "Hf", "Hf", "Hf", "Hf", "Hf", "Si", "Si", "Si", "Si", "Si", "Si", "Si", "Si", "Si", "Si", "Hf", "Hf", "Hf", "Hf", "Hf", "Hf", "Hf", "Hf", "Hf", "Hf", "Si", "Si", "Si", "Si", "Si", "Si", "Si", "Si", "Si", "Si", "Hf", "Hf", "Hf", "Hf", "Hf", "Hf", "Hf", "Hf", "Hf", "Hf", "Si", "Si", "Si", "Si", "Si", "Si", "Si", "Si", "Si", "Si", "Hf", "Hf", "Hf", "Hf", "Hf", "Hf", "Hf", "Hf", "Hf", "Hf"], "cartesian_positions_angstrom": [[2.672, 8.24, -15.554], [-0.544, 6.64, -15.536], [-6.142, 9.858, -15.541], [-3.765, 4.962, -15.545], [-2.968, 11.377, -15.447], [-2.834, 7.108, -14.941], [-0.412, 2.327, -14.942], [-2.006, 13.506, -14.948], [-5.238, 11.998, -14.948], [0.432, 8.758, -14.856], [-7.115, 7.803, -14.192], [-1.559, 4.643, -14.092], [1.673, 6.298, -14.058], [-4.06, 9.396, -13.912], [-0.773, 11.04, -13.914], [1.151, 3.178, -13.03], [-3.647, 12.726, -12.985], [-1.176, 7.785, -12.991], [-4.384, 6.202, -13.004], [2.174, 9.48, -12.877], [-3.125, 4.05, -12.018], [3.391, 7.058, -11.996], [0.12, 5.583, -11.918], [-4.705, 10.771, -11.524], [-3.382, 8.256, -11.439], [-6.149, 8.209, -11.346], [-0.123, 9.499, -11.299], [-0.002, 2.169, -10.886], [-1.794, 13.07, -10.9], [-2.014, 6.02, -10.42], [1.865, 6.094, -10.141], [1.868, 9.972, -9.736], [-1.96, 9.683, -9.677], [-6.034, 10.212, -9.386], [-2.007, 11.93, -8.682], [-5.972, 7.884, -8.59], [-2.062, 4.115, -8.621], [1.96, 7.936, -8.451], [-1.942, 7.688, -8.381], [2.002, 4.303, -8.376], [-0.026, 12.05, -7.161], [-7.972, 8.019, -7.135], [-4.007, 7.965, -7.088], [-3.942, 12.075, -7.095], [-0.103, 4.056, -7.087], [0.011, 7.984, -6.972], [-0.005, 2.011, -5.706], [-0.005, 5.99, -5.605], [0.001, 10.057, -5.683], [-4.032, 5.986, -5.659], [-4.001, 10.023, -5.709], [-3.981, 14.061, -5.669], [-6.015, 6.015, -4.253], [-6.015, 10.024, -4.253], [2.005, 6.015, -4.253], [-2.005, 2.005, -4.253], [-2.005, 6.015, -4.253], [-2.005, 10.024, -4.253], [-6.015, 8.019, -2.835], [2.005, 4.01, -2.835], [2.005, 8.019, -2.835], [-2.005, 4.01, -2.835], [-2.005, 8.019, -2.835], [-2.005, 12.029, -2.835], [-4.01, 4.01, -1.418], [-4.01, 8.019, -1.418], [-4.01, 12.029, -1.418], [0.0, 0.0, -1.418], [0.0, 4.01, -1.418], [0.0, 8.019, -1.418], [-4.01, 6.015, 0.0], [-4.01, 10.024, 0.0], [-4.01, 14.034, 0.0], [0.0, 2.005, 0.0], [0.0, 6.015, 0.0], [0.0, 10.024, 0.0], [-2.005, 2.005, 1.418], [-2.005, 6.015, 1.418], [-2.005, 10.024, 1.418], [-6.015, 6.015, 1.418], [-6.015, 10.024, 1.418], [2.005, 6.015, 1.418], [-2.005, 4.01, 2.835], [-2.005, 8.019, 2.835], [-2.005, 12.029, 2.835], [-6.015, 8.019, 2.835], [2.005, 4.01, 2.835], [2.005, 8.019, 2.835], [0.0, 0.0, 4.253], [0.0, 4.01, 4.253], [0.0, 8.019, 4.253], [-4.01, 4.01, 4.253], [-4.01, 8.019, 4.253], [-4.01, 12.029, 4.253], [0.003, 2.005, 5.635], [0.055, 6.012, 5.71], [0.008, 10.017, 5.626], [-4.009, 6.016, 5.701], [-4.021, 10.032, 5.626], [-4.063, 14.037, 5.71], [-2.008, 10.024, 6.989], [1.999, 9.89, 7.031], [-6.006, 10.164, 7.041], [-6.055, 6.053, 7.091], [-1.963, 5.981, 7.091], [2.006, 6.014, 7.284], [-6.088, 8.173, 8.391], [-1.927, 3.858, 8.383], [-2.056, 11.989, 8.429], [-1.958, 8.063, 8.434], [1.942, 8.069, 8.704], [-5.951, 11.986, 8.717], [0.032, 11.935, 9.665], [-4.039, 8.121, 9.683], [0.059, 0.68, 9.902], [-0.067, 3.344, 9.912], [-0.211, 8.037, 10.192], [-3.789, 12.053, 10.202], [-4.023, 6.01, 10.76], [-3.748, 9.378, 11.806], [-0.297, 10.689, 11.796], [-6.944, 7.624, 11.924], [-1.103, 4.423, 11.915], [1.987, 6.023, 11.92], [-1.681, 13.3, 12.677], [-2.367, 6.776, 12.677], [-0.014, 2.011, 12.76], [0.797, 8.304, 12.738], [-4.825, 11.776, 12.751], [-2.016, 10.028, 13.779], [-2.774, 3.56, 13.826], [-5.268, 8.47, 13.84], [0.414, 5.211, 13.947], [-4.459, 14.832, 13.952], [-4.085, 6.137, 14.622], [2.348, 9.306, 14.679], [-6.466, 10.928, 14.685], [-0.875, 7.72, 14.675], [-3.256, 12.542, 14.694], [-0.993, 12.023, 15.296], [-4.204, 10.423, 15.328], [-1.826, 5.61, 15.334], [-7.431, 8.83, 15.38], [1.378, 7.227, 15.4], [-6.254, 6.488, 16.241], [-0.648, 3.271, 16.258], [-3.059, 8.092, 16.219], [-5.452, 12.889, 16.271], [0.155, 9.703, 16.227], [-2.636, 11.3, 17.323], [2.965, 8.093, 17.366], [-3.458, 4.88, 17.322], [-5.845, 9.702, 17.343], [-0.262, 6.482, 17.35], [-3.802, 13.614, 18.231], [-2.212, 2.384, 18.225], [-4.603, 7.198, 18.216], [0.999, 3.986, 18.235], [-1.404, 8.802, 18.211], [-0.467, 10.936, 18.844], [-6.87, 7.725, 18.849], [-1.276, 4.517, 18.848], [-3.666, 9.331, 18.842], [1.937, 6.118, 18.852], [-1.62, 13.251, 19.739], [-0.023, 2.021, 19.746], [-2.427, 6.833, 19.742], [-4.829, 11.644, 19.742], [0.779, 8.439, 19.742], [-2.026, 10.043, 20.825], [-4.43, 14.848, 20.828], [-2.834, 3.625, 20.828], [-5.225, 8.438, 20.831], [0.378, 5.23, 20.832], [-3.267, 12.532, 21.715], [2.34, 9.334, 21.726], [-4.078, 6.122, 21.728], [-6.471, 10.935, 21.724], [-0.868, 7.731, 21.722], [-1.009, 12.006, 22.352], [-7.409, 8.796, 22.322], [-1.811, 5.597, 22.336], [-4.199, 10.413, 22.351], [1.404, 7.197, 22.334], [-6.273, 6.459, 23.246], [-0.637, 3.287, 23.224], [-3.051, 8.089, 23.242], [-5.44, 12.907, 23.231], [0.153, 9.704, 23.253], [-2.643, 11.298, 24.368], [2.978, 8.094, 24.302], [-3.46, 4.876, 24.329], [-5.859, 9.691, 24.304], [-0.252, 6.503, 24.309]]}}], "notes_on_the_results": {"notes": ["in cell 1 the two interfaces together are rich in the semiconductor's anions, as the search could choose among a face's endings and add atoms; a real contact with fewer to draw on could have another barrier", "the search could add or remove atoms at the chemical potentials given, as if from a reservoir, and the interface energy includes what that gained; had the two crystals been their only source, with pure elements left over, the same cells would give 2.01 J/m², or less if those elements reacted in turn", "the calculated gap is 0.2 to 0.4 eV narrower than the measured one"]}, "run_times": ["structure search with the learned potential PET-MAD, 2 runs (183 to 194 atoms): 881 to 1,010 s each on 16 vCPUs (AMD EPYC).", "r²SCAN relaxation in our DFT code (194 atoms): 533 s on 60 vCPUs (Intel Xeon).", "r²SCAN single point in our DFT code (194 atoms): 1,322 s on 60 vCPUs (AMD EPYC)."]}